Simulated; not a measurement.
{"formula": "LiCdP", "space_group": "F-43m", "property": "relaxed structure and ground state", "method": {"name": "r²SCAN", "program": "ABINIT 10.8.3", "in_general": "The crystal is relaxed with density functional theory in ABINIT, a plane-wave PAW code, using r²SCAN, a meta-GGA functional, with spin. DFT starts from a learned potential's guess (PET-MAD or PET-OMat) where that lies near the starting structure, and from the starting structure too where the guess goes far. A few collinear magnetic orders are tried wherever a moment survives, and the relaxation keeps the starting symmetry unless such an order lowers it. All this is at 0 K, for perfectly ordered crystals, without zero-point energy, spin–orbit coupling, a Hubbard U or long-range dispersion forces. ABINIT's PAW files are the JTH set, which was made with PBE."}, "values": {"volume_Å3_per_atom": 18.87, "density_g_per_cm3": 4.41, "formation_energy_eV_per_atom": -0.574, "band_gap_eV": 1.07, "least_direct_gap_eV": 1.07, "magnetic_order": "none"}, "structure": {"cell": {"a": 6.095}, "sites": [["Li", "4a", 0, 0, 0], ["Cd", "4b", 0.5, 0.5, 0.5], ["P", "4c", 0.25, 0.25, 0.25]], "relaxed_in": "r²SCAN", "starting_structure": "a calculated one from the Open Quantum Materials Database", "before_relaxation": {"space_group": "F-43m", "cell": {"a": 6.094}, "sites": [["Li", "4a", 0, 0, 0], ["Cd", "4b", 0.5, 0.5, 0.5], ["P", "4c", 0.25, 0.25, 0.25]]}}, "notes_on_the_results": {"notes": ["Relaxed LiCdP: space group F-43m, 3 atoms in the primitive cell, 18.87 Å³ per atom, 4.41 g/cm³", "Neighbours: Li has 4 P at 2.64 Å and 6 Cd at 3.05 Å [LiP₄ tetrahedron]. Cd has 4 P at 2.64 Å and 6 Li at 3.05 Å [CdP₄ tetrahedron]. P has 4 Cd at 2.64 Å and 4 Li at 2.64 Å [PCd₄Li₄ cube].", "Formation energy: −0.574 eV per atom, from bcc Li (space group Im-3m), hcp Cd (space group P6_3/mmc) and black P (space group Cmce; measured enthalpies usually start from red P or else from white P, which lies higher).", "Magnetism: no moments survive from a start with parallel spins.", "Band gap (r²SCAN): 1.07 eV, direct, at Γ."]}, "run_times": {"this_calculation": ["The learned potential PET-MAD, first guess at the structure, which DFT may not use (3 atoms): 7 s on 4 vCPUs (AMD EPYC).", "ABINIT, r²SCAN single point, 2 runs (3 atoms): 50 s (7×7×7 k-mesh) and 11 min (5×5×5 k-mesh, spin-polarised, light settings) on 16 vCPUs (AMD EPYC).", "The learned potential PET-OMat, finite-difference Hessian to precondition DFT's relaxation (3 atoms): 9 s on 4 vCPUs (Intel Xeon).", "ABINIT, r²SCAN relaxation (3 atoms, 5×5×5 k-mesh, 3 steps): 63 s on 16 vCPUs (AMD EPYC).", "ABINIT, r²SCAN single point with band energies (3 atoms, 6×6×6 k-mesh, bands at 53 k-points): 57 s on 16 vCPUs (AMD EPYC).", "Together these used 3.6 vCPU-hours."]}}